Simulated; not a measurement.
{"step": "CH3N(CH2)CH2* → CH3N(CH)CH2* + H*", "face": "NiAl(100)", "about": "Part of a network of reactions for the thermal atomic layer deposition of NiAl on itself. The slab was cut from the crystal at rev-vdW-DF2's lattice (a = 2.881 Å), and is 8.6 Å thick, with its lowest 57% of atoms held and Al outermost. In rev-vdW-DF2 its surface energy is 26% above that of the lowest face that was tried, (110), at chemical potentials midway between those of the film's equilibria with its two neighbouring solids. In rev-vdW-DF2's tests of this slab with Cl, CO and an adatom, a finer k-mesh than the energies' moved an energy of adsorption by up to 0.02 eV (1.4%), a wider cell (where the site was the same) by 0.007 eV (0.4%), and more held layers by 0.03 eV (1.9%), where the percentages are of those energies' mean size.", "method": "Plane-wave PAW DFT in our DFT code. rev-vdW-DF2 made the structures and vibrations, from starts that learned potentials proposed, and r²SCAN+rVV10, optB88-vdW and RPBE are single points on those structures. optB88-vdW is close kin to rev-vdW-DF2, so their agreement shows little, and RPBE has no dispersion, so it binds large fragments too weakly. A star marks what is adsorbed. Each fragment is alone in its cell on a clean face, where a film that grows is crowded and rough. Energies are electronic, with no zero-point energy unless they say so. The slab is Al48Ni36, with its lowest 48 atoms held, in a cell of 1.00 nm² by 27.5 Å, with a dipole correction. Its k-mesh is 2×2 shifted for structures and 3×3 shifted for energies, which are extrapolated from a Gaussian smearing of 0.2 eV. Each energy had a search for lower electronic states. rev-vdW-DF2's also tested for a magnet, and the other methods have spin only where it found one. Wavenumbers are with the slab held still, so by the reduced mass the stretch of a bond to one of its atoms is too low, by up to about half where that atom is much the lighter. Reactants and products are each at their lowest found, and apart, from runs that aren't among those timed here. Atoms count as bonded within 1.22 times the sum of their covalent radii plus 0.1 Å, and hollows of different stacking aren't told apart.", "search": "The learned potential PET-MAD began 18 scans and 40 guesses with the bonds half made, and refined the lowest, which it also tried at 24 other places. Another learned potential climbed from 32 copies of the lowest tops. DFT tried 2 of the lowest paths, and a lower one may exist. Moves between sites and conformers are taken to be faster than the step. One calculator jumped between all these structures, which is the likely cause of any warning on its trajectory's energy.", "known_errors": ["Against 15 barriers of small molecules on Ru, Rh, Ir and NiAl, derived from measurements (three are those of functionals that match molecular beams, one of them RPBE), the mean absolute error was 0.41 eV (46% of the mean size) in rev-vdW-DF2, 0.50 (55%) in r²SCAN+rVV10, 0.35 (39%) in optB88-vdW and 0.16 (18%) in RPBE. On average rev-vdW-DF2 put the 7 from the gas 0.56 eV (77%) too low, the 5 splittings on the surface 0.29 eV (31%) too low and the 3 recombinations 0.28 eV (22%) too high. In rev-vdW-DF2, 29 differences between them of over 0.2 eV (0.87 on average) were 58% off, and 86% had the right sign. So rev-vdW-DF2 missed our pass mark (0.2 eV and 25%, with differences under 50% off and 85% right in sign). RPBE met it. Trends between faces are barely tested. No measured case had a halogen, a precursor or a large ligand, or was on Mo or a silicide.", "A random 162 steps were searched again on PET-MAD alone, about three times as hard and from another seed. In rev-vdW-DF2 its top was over 0.1 eV lower (about 14% of a typical barrier) in 24, and that much higher in 11. Only 10 of the lower ones were converged saddles that lead to the products, and those were at most 0.5 eV lower.", "As a test of the program alone, VASP made r²SCAN+rVV10 single points on the same structures for 1099 steps of smaller fragments without spin. Its barriers differed from our DFT code's by a mean 0.004 eV (0.6% of their mean size), and by at most 0.03."], "outcome": "The top is a saddle that was converged on DFT's forces, with a negative curvature along its mode. DFT relaxations from its two sides gave the structures before and after it. Those could stop at 0.05 eV/Å, so either may be a shelf and no true minimum.", "top_above_the_reactants_eV": {"rev-vdW-DF2": 1.2, "r²SCAN+rVV10": 1.29, "optB88-vdW": 1.21, "RPBE": 1.03, "range": "0.26 eV, 22% of their mean size (0.09 eV without RPBE)"}, "reaction_energy_eV": {"rev-vdW-DF2": -0.04, "r²SCAN+rVV10": -0.01, "optB88-vdW": -0.1, "RPBE": 0.03, "range": "0.13 eV, of values near zero (0.09 eV without RPBE)", "signs": "too near zero to tell"}, "rates": {"about": "By transition-state theory, at kT/h over the highest in free energy of the top and the two sides, with no tunnelling, diffusion or count of equivalent paths. Where two fragments meet, a constant is per site, and is to be multiplied by both coverages. The adsorbate's atoms vibrate harmonically on a rigid slab, with imaginary modes and those under 50 cm⁻¹ raised to that, which understates the entropy of what is loosely bound.", "°C": [200, 300, 400], "forward": {"rev-vdW-DF2_zero_point_change_to_the_top_eV": -0.17, "rev-vdW-DF2_prefactor_over_the_top_at_300_°C_per_s": "5.3e+13", "log10_rate_constant_per_s": {"rev-vdW-DF2": [2.7, 4.7, 6.1], "r²SCAN+rVV10": [1.7, 3.9, 5.4], "optB88-vdW": [2.5, 4.6, 6.0], "RPBE": [4.5, 6.2, 7.4], "range": [2.8, 2.3, 2.0], "range_without_RPBE": [1.0, 0.8, 0.7]}}, "backward": {"rev-vdW-DF2_zero_point_change_to_the_top_eV": -0.02, "rev-vdW-DF2_prefactor_over_the_top_at_300_°C_per_s": "6.6e+13", "log10_rate_constant_per_s": {"rev-vdW-DF2": [0.7, 3.1, 4.7], "r²SCAN+rVV10": [0.1, 2.6, 4.3], "optB88-vdW": [0.0, 2.5, 4.2], "RPBE": [3.3, 5.2, 6.5], "range": [3.3, 2.7, 2.3], "range_without_RPBE": [0.7, 0.6, 0.5]}}}, "in_rev-vdW-DF2": {"apart": {"CH3N(CH2)CH2*": "C to 1 Al (×2); N to 1 Al", "CH3N(CH)CH2*": "C to 2 Al; N to 1 Al; C to 1 Al", "H*": "H to 1 Al"}, "along_the_path": {"before": {"eV_against_the_top_on_the_structures_mesh": -0.36, "parting_C5–H7_Å": 1.12, "bonded": "C to 1 Al (×2)"}, "top": {"eV_against_the_top_on_the_structures_mesh": 0.0, "parting_C5–H7_Å": 1.57, "bonded": "C to 1 Al (×2); H to 1 Al"}, "after": {"eV_against_the_top_on_the_structures_mesh": -0.34, "parting_C5–H7_Å": 3.49, "bonded": "C to 1 Al (×2); H to 1 Al"}}, "at_the_top": {"bonds_to_the_slab_Å": {"C1–Al(s)": [2.04], "C5–Al(s)": [2.03], "H7–Al(s)": [1.74]}, "own_bonds_Å": {"C1–N4": 1.47, "N4–C5": 1.34, "N4–C8": 1.46}, "bader_charge_e": -1.52, "bader_charges_e": {"C1": -0.31, "N4": -1.09, "C5": -0.03, "C8": 0.33}, "work_function_eV": {"clean": 4.22, "with_it": 3.51}, "largest_move_of_a_slab_atom_Å": 0.13, "wavenumbers_cm-1": "612i 68 105 125 160 230 290 294 368 581 606 643 723 853 952 1055 1082 1109 1140 1183 1295 1326 1391 1412 1429 1438 1509 2859 2896 2907 2965 2986 3035", "structure_Å": "C1 0.00 0.00 2.14; H2 -1.05 -0.07 2.47; H3 0.52 -0.85 2.62; N4 0.56 1.24 2.70; C5 0.97 2.27 1.96; H6 1.41 3.08 2.57; H7 -0.24 3.21 1.61; C8 0.29 1.42 4.13; H9 -0.79 1.64 4.28; H10 0.54 0.51 4.67; H11 0.88 2.26 4.52; Al(s) -0.01 -0.23 0.11; Al(s) 1.58 2.11 0.03; Al(s) -0.81 3.68 0.03"}}, "run_times": ["a search for a fragment's poses with the learned potential PET-MAD (95 atoms): 596 s on 16 vCPUs (AMD EPYC).", "a search for a step's saddles with the learned potential PET-MAD (95 atoms): 994 s on 16 vCPUs (Intel Xeon).", "rev-vdW-DF2 search for a saddle and its ends in our DFT code, with the learned potential PET-MAD choosing the steps (95 atoms): 789 s on 16 vCPUs (Intel Xeon).", "rev-vdW-DF2 relaxation of a slab in our DFT code (84 atoms): 53 s on 16 vCPUs (Intel Xeon).", "rev-vdW-DF2 single point on a slab in our DFT code, with a search for lower electronic states, 3 runs (84 to 95 atoms): 37 to 532 s each on 16 vCPUs (AMD EPYC, Intel Xeon).", "r²SCAN+rVV10 single point on a slab in our DFT code, with a search for lower electronic states, 2 runs (84 to 95 atoms): 130 to 143 s each on 16 vCPUs (AMD EPYC).", "optB88-vdW single point on a slab in our DFT code, with a search for lower electronic states, 2 runs (84 to 95 atoms): 73 to 122 s each on 16 vCPUs (Intel Xeon).", "RPBE single point on a slab in our DFT code, with a search for lower electronic states, 2 runs (84 to 95 atoms): 39 to 44 s each on 16 vCPUs (AMD EPYC, Intel Xeon).", "searches for saddles and their ends with a learned potential, and not DFT (95 atoms): 6 s on one shared H100.", "rev-vdW-DF2 force constants of an adsorbate by finite differences in our DFT code, 2 runs (95 atoms): 645 to 917 s each on 16 vCPUs (AMD EPYC)."]}